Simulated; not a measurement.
{"formula": "Ba2RhPd3Bi4", "space_group": "P-4m2", "property": "orbital make-up of the electronic states", "method": {"name": "r²SCAN+rVV10, with Löwdin's projections of the states", "program": "our DFT code", "known_error": "In our tests on 61 crystals, our DFT code and VASP agreed within 0.05 eV on a centre and 1 point on a share nine times in ten, but another choice of orbitals often changes a share by 10 to 60% of itself, and typically moves a centre by 0.1 eV, or by 0.3 for an early metal's d and 0.7 for a metal's p."}, "notes": ["Our DFT code projects the states on free atoms' orbitals, made orthogonal by Löwdin's method, and our own script averages over energy, so counts and shares are approximate.", "A shell's centre is the mean energy of the middle 80% of its filled states, over all its element's atoms, and its marks are the means around their 10% and 90% points. Its count includes its share of the bonds, so a formally empty shell has one too.", "Energies are from the Fermi level, and states are counted down to −12 eV, or −17 for Ba 5p, Bi 6s and Bi 6p. A shell may have gaps between its marks, so its centre is a mean and needn't be a level. Weight in a distant band can pull a mark far out, and the centre too.", "Densities of states are of both spins, and are converged to about 5%, except beside narrow peaks and in dips. Those at the Fermi level are averaged over about 0.1 eV, so beside a steep edge they take in its tail.", "The rest of the states lies in shells that aren't named, such as most elements' outer s, or in no orbital, as between the atoms. Most metals' empty p shells aren't projected on, so their neighbours' counts and shares take in part of that weight.", "The empty d shell of Ba is projected on for the shares, and not for the counts.", "The d shell of Ba is wide enough to take in part of the neighbours' states, so its weight at the Fermi level can be too high.", "These states are calculated without spin–orbit coupling, which would split Ba 5p and Bi 6p."], "structure": {"cell": {"a": 4.867, "c": 10.883}, "sites": [["Ba", "2g", 0, 0.5, 0.2429], ["Rh", "1a", 0, 0, 0], ["Pd", "1b", 0.5, 0.5, 0], ["Pd", "2g", 0, 0.5, 0.6282], ["Bi", "1c", 0.5, 0.5, 0.5], ["Bi", "1d", 0, 0, 0.5], ["Bi", "2g", 0, 0.5, 0.8823]], "relaxed_in": "r²SCAN+rVV10", "starting_structure": "a calculated one from the Alexandria database"}, "values": {"filled_shells": {"Ba 5p": {"electrons_per_atom": 6.0, "centre_eV": -13.72, "lower_mark_eV": -13.9, "upper_mark_eV": -13.0}, "Rh 4d": {"electrons_per_atom": 8.6, "centre_eV": -1.9, "lower_mark_eV": -3.5, "upper_mark_eV": -0.6}, "Pd 4d": {"electrons_per_atom": 9.4, "centre_eV": -3.04, "lower_mark_eV": -4.2, "upper_mark_eV": -1.7}, "Bi 6s": {"electrons_per_atom": 1.8, "centre_eV": -11.22, "lower_mark_eV": -12.3, "upper_mark_eV": -6.4}, "Bi 6p": {"electrons_per_atom": 3.6, "centre_eV": -3.02, "lower_mark_eV": -5.1, "upper_mark_eV": -0.6}}, "states_at_the_fermi_level_per_eV_per_atom": 0.59, "mean_states_per_eV_per_atom_in_ranges_from_the_fermi_level": {"−1.5 to 0 eV": 0.66, "−0.3 to 0 eV": 0.58, "0 to 0.3 eV": 0.53, "0 to 1.5 eV": 0.41}, "shares_at_the_fermi_level_percent": {"Bi 6p": 38, "Rh 4d": 19, "Ba 5d": 18, "Pd 4d": 16, "Bi 6s": 3, "the rest": 7}, "states_at_the_fermi_level_per_eV_per_atom_of_its_element": {"Ba 5d": 0.53, "Rh 4d": 1.1, "Pd 4d": 0.31, "Bi 6s": 0.044, "Bi 6p": 0.56}}, "ground_state": {"method": "r²SCAN+rVV10", "program": "our DFT code", "energy_above_hull_meV_per_atom": 19, "magnetic_order": "none"}, "notes_on_the_results": {"notes": ["Within 1.5 eV of the Fermi level the density of states, per eV and atom and averaged over about 0.1 eV, is highest (1.03) at the lower end of that range. Within 1.5 eV of the Fermi level it is lowest (0.24) at the upper end of that range."]}, "run_times": {"this_property": ["Our DFT code, r²SCAN+rVV10 single point with density of states, 2 runs (10 atoms, 196 k-points, 1,176-point k-mesh for the density of states): 45 to 51 s each on 16 vCPUs (AMD EPYC).", "Of these, the runs added for the analysis of the shells (methods run: r²SCAN+rVV10) used 12 vCPU-minutes.", "Of these, the runs added for the analysis of the Fermi level (methods run: r²SCAN+rVV10) used 14 vCPU-minutes.", "A calculation may also rest on runs that weren't added for it."]}}